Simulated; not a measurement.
{"formula": "TlCuTe", "space_group": "P-6m2", "property": "Bader charges", "method": {"name": "r²SCAN+rVV10, with Bader's analysis of the density", "program": "our DFT code", "known_error": "In our tests on over 100 crystals, our DFT code's and VASP's mean charges of an element differed by 0.01 e in the median, and by about 0.3 e at most, in perchlorates, where our DFT code's match a calculation with all the electrons."}, "notes": ["A Bader charge is not an oxidation state: in a salt it's usually smaller, and in an alloy it also counts how the atoms share the space.", "Our own script averages the atoms' charges, and gives any maximum of the density on a bond between two like atoms of a non-metal or metalloid to those atoms.", "Electrons between the atoms, as in an electride, count as an atom's unless the density has a maximum there.", "The values leave out spin–orbit coupling.", "The remaining notes are on the crystal's structure and ground state.", "r²SCAN+rVV10 puts Cu's and Ag's filled d levels too high, so such a compound's gap is typically 0.6 to 1.1 eV too narrow, and can close."], "structure": {"cell": {"a": 4.371, "c": 4.938}, "sites": [["Tl", "1a", 0, 0, 0], ["Cu", "1d", "1/3", "2/3", 0.5], ["Te", "1f", "2/3", "1/3", 0.5]], "relaxed_in": "r²SCAN+rVV10", "starting_structure": "a calculated one from the Alexandria database"}, "values": {"mean_charges_e": {"Tl": 0.44, "Cu": 0.14, "Te": -0.58}, "mean_basin_volumes_Å3": {"Tl": 30.8, "Cu": 17.5, "Te": 33.4}}, "ground_state": {"method": "r²SCAN+rVV10", "program": "our DFT code", "energy_above_hull_meV_per_atom": 50, "magnetic_order": "none"}, "run_times": {"this_property": ["Our DFT code, r²SCAN+rVV10 single point with Bader charges (3 atoms, 3,150 k-points): 38 s on 4 vCPUs (Intel Xeon)."]}}